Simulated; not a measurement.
{"formula": "Zn2TeSe", "space_group": "I-42d", "property": "point defect", "of": {"defect": "Se on Zn's site"}, "method": {"name": "r²SCAN+rVV10 supercell at one k-point, searched from several starting structures in PBEsol, corrected for its size, and set against HSE06's band edges", "program": "VASP 6.6.1, with our DFT code for the band edges and the permittivity, and pydefect 0.10.1 for the correction", "known_error": "This sort of defect wasn't checked systematically, but donors' levels deeper than 0.1 eV were 0.4 eV from measured ones on average, and anion vacancies' 0.6 eV; formation energies were 0.5 eV off for Schottky and Frenkel pairs, nearly all in halides, and a like calculation of neutral oxygen vacancies was 0.8 eV off."}, "notes": ["Charges from +4 to −2 were calculated, in a supercell of 48 atoms whose images lie 11.0 Å apart. There, at one mean-value k-point, away from Γ, VASP relaxed 26 defect structures with PBEsol, and then, with r²SCAN+rVV10, the best at each charge that the defect held. A relaxation stops, often at its first step in the second functional, once it is predicted to gain under 4 meV more in the first or 8 meV in the second, and that gain is counted. One that runs out of steps may have up to 50 meV left. The size correction (after Kumagai and Oba) uses a static permittivity of 10.0.", "The remaining notes are on the crystal's structure and ground state.", "The gap in r²SCAN+rVV10 is typically 20 to 30% too narrow, by our tests.", "With spin–orbit coupling a gap in r²SCAN+rVV10 is usually too narrow, so it needn't be nearer the real one than the gap without."], "caution": "Some of these results are doubtful; see the notes after them.", "values": {"host_band_gap_eV": 2.28, "stable_charges": [2, 1, 0, -1, -2], "transition_levels": [{"charges": "+2/+1", "above_valence_band_eV": 0.1, "below_conduction_band_eV": 2.18}, {"charges": "+1/0", "above_valence_band_eV": 0.29, "below_conduction_band_eV": 1.99}, {"charges": "0/-1", "above_valence_band_eV": 1.48, "below_conduction_band_eV": 0.81}, {"charges": "-1/-2", "above_valence_band_eV": 1.51, "below_conduction_band_eV": 0.78}], "formation_energy_with_fermi_level_at_valence_band_top_eV": {"+2": 1.98, "+1": 2.08, "0": 2.38, "-1": 3.85, "-2": 5.36}, "formation_energy_with_fermi_level_in_mid_gap_eV": 2.38, "growth_for_these_energies": {"favours_the_defect": "most", "chemical_potentials_from_elements_at_0_K_eV": {"Se": -0.59, "Zn": -1.07}, "in_equilibrium_with": ["the phases into which the crystal would decompose, in its place", "elemental Te", "solid ZnSe from the Materials Project", "solid ZnTe from the Materials Project"]}, "opposite_growth": {"chemical_potentials_from_elements_at_0_K_eV": {"Se": -1.66, "Zn": 0.0}, "in_equilibrium_with": ["the phases into which the crystal would decompose, in its place", "elemental Zn", "solid ZnSe from the Materials Project"], "adds_to_formation_energy_eV": 2.14}, "unpaired_electrons": {"+2": 0, "+1": 1, "0": 0, "-1": 1, "-2": 0}, "capture_of_a_carrier": {"charge_before": -1, "captures": "hole", "zero_phonon_line_eV": 1.48, "relaxation_energy_eV": 0.86, "mean_phonon_energy_meV": 12, "huang_rhys_factor": 71.9, "classical_barrier_to_nonradiative_capture_eV": 0.11, "emission_peak_if_radiative_eV": 0.62, "emission_width_at_300_K_eV": 0.5}}, "structure": {"cell": {"a": 5.861, "c": 11.712}, "sites": [["Zn", "8d", 0.274, 0.25, 0.125], ["Te", "4a", 0, 0, 0], ["Se", "4b", 0, 0, 0.5]], "relaxed_in": "r²SCAN+rVV10", "starting_structure": "a calculated one from the Alexandria database"}, "ground_state": {"method": "r²SCAN+rVV10", "program": "our DFT code", "energy_above_hull_meV_per_atom": 14, "magnetic_order": "none"}, "notes_on_the_results": {"notes": ["Aligned by the mean electrostatic potential, HSE06's valence-band top lies 0.28 eV below r²SCAN+rVV10's, and its conduction-band bottom 0.24 eV above r²SCAN+rVV10's, whose gap is 1.77 eV with the supercell's settings. These values leave out spin–orbit coupling, which narrows the ground state's gap by 0.19 eV. Unless it is said below, a deep level stays put while those edges move, so its depth changes by that edge's shift.", "At a charge of +2, it has 2 Se at 2.63 to 2.73 Å and 2 Te at 2.72 Å, where Zn had 2 Se at 2.46 Å and 2 Te at 2.62 Å. At a charge of +1, with one unpaired electron and 71% of the atoms' spin on two Se, it has 2 Se at 2.66 to 3.08 Å and 2 Te at 2.68 Å, where Zn had 2 Se at 2.46 Å and 2 Te at 2.62 Å, and lies 0.5 Å off the site. At a charge of 0, it has 2 Te at 2.67 Å and 1 Se at 2.65 Å, where Zn had 2 Se at 2.46 Å and 2 Te at 2.62 Å (of which 1 Se is now 3.41 Å away), and lies 1.0 Å off the site. At a charge of −1, with one unpaired electron and 77% of the atoms' spin on one Se and one Te, it has 1 Se at 2.52 Å, 1 Zn at 2.62 Å and 2 Te at 2.79 to 3.11 Å, where Zn had 2 Se at 2.46 Å and 2 Te at 2.62 Å (of which 1 Se is now 3.53 Å away), and lies 1.3 Å off the site, and one Se atom has moved 0.9 Å away from the defect's site. At a charge of −2, it has 2 Zn at 2.43 to 2.64 Å, 1 Se at 2.47 Å and 1 Te at 2.97 Å, where Zn had 2 Se at 2.46 Å and 2 Te at 2.62 Å (of which 1 Te is now 3.58 Å away and 1 Se is now 3.73 Å away), and lies 1.8 Å off the site, and one Se atom has moved 1.3 Å away from the defect's site.", "These energies put the crystal 14 meV per atom above its competing phases of other formulas, which is within the functional's error, so it is taken as level with them, which narrows the chemical potentials' range or fixes them.", "At a charge of −1 the defect can capture a hole from the valence-band top, which frees 1.48 eV. The atoms then move, by 10.3 amu^½ Å in mass-weighted distance, and give 0.86 eV to phonons, so the emission peaks at 0.62 eV. Of that relaxation, 0.06 eV is the correction for the cell's size, mostly for the ions' polarisation beyond it. The motion and its forces are only those within the cell. By the forces that set off that motion, the phonons' mean energy is 12 meV, and so the Huang–Rhys factor is 72. That makes the band 0.24 eV wide at half its height in the cold, and 0.50 eV at 300 K. The two states' parabolas cross 0.11 eV up, which is the classical barrier to capture without light. Any error in HSE06's gap passes into these energies. Stiff modes rule the phonons' mean energy, so the Huang–Rhys factor is a lower bound. In our tests in GaN, this method's emission peaks were 0.15 to 0.9 eV too low.", "That near the valence-band top, and at so high a charge, (+2/+1) may not lie in the gap at all, given the error of the correction for the cell's size.", "The level (+2/+1) lies inside r²SCAN's own valence band, and would leave the gap if it moved with that edge to HSE06's. The charges +1 and −1 are stable by 0.10 eV at most, which is within this method's error, so they may not all be stable. Only the nearest neighbours are listed, so longer bonds may be left out.", "The remaining notes are on the crystal's structure and ground state.", "An estimate puts this formula's other structure higher. It rests on a stored DFT result in our DFT code's r²SCAN, shifted by a fit to the scale of our DFT code's r²SCAN+rVV10. Only the shift depends on a structure that a learned potential relaxed."]}, "run_times": {"this_property": ["Our DFT code, r²SCAN single point, 2 runs (8 atoms): 8 s (75 k-points) and 12 s (200 k-points) on 4 vCPUs (AMD EPYC).", "Our DFT code, r²SCAN single point with band energies, 3 runs (8 atoms): from 9 s (75 k-points, bands at 13 k-points) to 35 s (75 k-points, bands at 49 k-points) on 4 vCPUs, summing to 61 s.", "Our DFT code, HSE06 single point with band energies (8 atoms, 75 k-points, bands at 1 k-point): 37 s on 16 vCPUs (AMD EPYC).", "Our DFT code, r²SCAN DFPT Γ-point phonons, permittivity and Born charges with their ground state (8 atoms, 75 k-points, 7×7×7 k-mesh for the density and further k-points of its own for the field's response): 44 s on 16 vCPUs (AMD EPYC).", "pydefect, finite-size charge corrections, 25 runs: 2 to 3 s each on 4 vCPUs, summing to 55 s.", "Its runs, timed or not, include those on the perfect crystal, and any on an element, but not those behind its hull of competing phases."]}}